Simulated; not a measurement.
{"series": "A surface atom desorbs with its end groups (the atom's end groups: H₂; the atom's bonds to the solid: 2; the earlier steps: 1 × H₂; what leaves with it: H₂)", "what_changes": "the surface and its site", "about": "These values are gathered from the members' own records, and the series may have further members that aren't given here. A pair of members is compared in the methods that have both. The methods disagree on it if two put it in opposite orders, each by more than any stated margin, and it's otherwise too close to tell if one is within that margin. Signs are counted likewise. A percentage is null where the mean size is within the margin. Agreement between methods doesn't show that they're right.", "quantities": [{"quantity": "the largest rise on the whole way from the reactants to the products, any desorption included, in eV", "methods_and_checks": [{"for": ["4H-SiC(0001), with one H on each top Si atom; site 1; (*C)₂SiH₂", "Ge(111), with one H on each top Ge atom; site 1; (*Ge)₂GeH₂", "diamond(111), with one H on each top C atom; site 1; (*C)₂CH₂"], "about": "Plane-wave PAW DFT on slabs in VASP 6.6.1, with no zero-point terms. A learned potential proposed the structures, r²SCAN+rVV10 converged them, and any other method is a single point on those. Against seven measured activation energies of eliminations from silanes, halodisilanes and germanes in the gas, r²SCAN+rVV10 with zero-point terms was off by 0.18 eV on average (8%), and missed our mark on the changes between like reactions (0.28 eV off, or about 100% of their mean size). On those molecules ωB97M-V (7%) and CCSD(T) (5%) met our marks. Taking SiF₂, SiCl₂, GeCl₂ or GeBr₂ out of a whole dimer on a perfect (100) terrace needed about twice the energy that their measured desorption temperatures imply (2.1 eV or 93% more, for an assumed prefactor of 10¹⁴ per second), which missed our mark, so a real face probably loses them by another route. These checks, and any counts of repeated searches, are from calculations in our DFT code, another code. The quickest 26 of 28 steps that were searched afresh in both codes had the same sort of outcome, though in one a search found only a part of the path. Their r²SCAN+rVV10 barriers and other energies differed by a mean 0.018 eV (under 2%), and by at most 0.05 eV but for two reaction energies (0.13 and 0.28 eV), whose searches probably found different products. The other 2 weren't compared. RPBE has no dispersion term, so can put a state that dispersion binds, as it does a large adsorbed molecule, far too high. The methods' agreement is therefore also counted without it."}, {"for": ["Ge(100)-(2×1), with one H on each dimer atom; site 1; (*Ge)₂GeH₂", "Ge(110), with one H on each top Ge atom; site 1; (*Ge)(*GeH)GeH₂", "Si(100)-(2×1), with one H on each dimer atom; site 1; (*Si)₂SiH₂", "Si(110), with one H on each top Si atom; site 1; (*Si)(*SiH)SiH₂", "Si₀.₅Ge₀.₅(100)-(2×1), with one H on each dimer atom; site 1; (*Ge)₂GeH₂", "Si₀.₅Ge₀.₅(100)-(2×1), with one H on each dimer atom; site 2; (*Ge)(*Si)SiH₂", "Si₀.₅Ge₀.₅(100)-(2×1), with one H on each dimer atom; site 3; (*Si)₂GeH₂", "Si₀.₅Ge₀.₅(100)-(2×1), with one H on each dimer atom; site 4; (*Ge)₂SiH₂", "Si₀.₅Ge₀.₅(100)-(2×1), with one H on each dimer atom; site 5; (*Ge)(*Si)GeH₂", "Si₀.₅Ge₀.₅(100)-(2×1), with one H on each dimer atom; site 6; (*Si)₂SiH₂"], "about": "Plane-wave PAW DFT on slabs in VASP 6.6.1, with no zero-point terms. A learned potential proposed the structures, r²SCAN+rVV10 converged them, and any other method is a single point on those. Against seven measured activation energies of eliminations from silanes, halodisilanes and germanes in the gas, r²SCAN+rVV10 with zero-point terms was off by 0.18 eV on average (8%), and missed our mark on the changes between like reactions (0.28 eV off, or about 100% of their mean size). On those molecules ωB97M-V (7%) and CCSD(T) (5%) met our marks. Taking SiF₂, SiCl₂, GeCl₂ or GeBr₂ out of a whole dimer on a perfect (100) terrace needed about twice the energy that their measured desorption temperatures imply (2.1 eV or 93% more, for an assumed prefactor of 10¹⁴ per second), which missed our mark, so a real face probably loses them by another route. These checks, and any counts of repeated searches, are from calculations in our DFT code, another code. The quickest 26 of 28 steps that were searched afresh in both codes had the same sort of outcome, though in one a search found only a part of the path. Their r²SCAN+rVV10 barriers and other energies differed by a mean 0.018 eV (under 2%), and by at most 0.05 eV but for two reaction energies (0.13 and 0.28 eV), whose searches probably found different products. The other 2 weren't compared. RPBE has no dispersion term, so can put a state that dispersion binds, as it does a large adsorbed molecule, far too high. The methods' agreement is therefore also counted without it. A value “on a cluster” is a hybrid's on the slab, corrected to the named method on a cluster that is cut from it, and so isn't independent of that hybrid's."}], "members": [{"member": "4H-SiC(0001), with one H on each top Si atom; site 1; (*C)₂SiH₂", "note": "No path was found. Earlier steps pressed their atoms into a tight place, and the value includes the relief of any strain there."}, {"member": "Ge(100)-(2×1), with one H on each dimer atom; site 1; (*Ge)₂GeH₂", "note": "No saddle was found. Its own record lists a doubt.", "r²SCAN+rVV10": 3.99, "HSE06-D3(BJ)": 4.15, "rev-vdW-DF2": 3.32, "RPBE": 2.68, "ωB97M-V on a cluster": 4.14}, {"member": "Ge(110), with one H on each top Ge atom; site 1; (*Ge)(*GeH)GeH₂", "note": "Its own record lists a doubt. Earlier steps pressed their atoms into a tight place, and the value includes the relief of any strain there.", "r²SCAN+rVV10": 2.78, "HSE06-D3(BJ)": 2.93, "rev-vdW-DF2": 2.27, "RPBE": 1.64, "ωB97M-V on a cluster": 2.74}, {"member": "Ge(111), with one H on each top Ge atom; site 1; (*Ge)₂GeH₂", "note": "No saddle was found. Its own record lists a doubt. The last earlier step costs about 1 eV or more in r²SCAN+rVV10, and the values here include the relief of any strain that it left.", "r²SCAN+rVV10": 3.45, "HSE06-D3(BJ)": 3.63, "rev-vdW-DF2": 2.78, "RPBE": 2.13}, {"member": "Si(100)-(2×1), with one H on each dimer atom; site 1; (*Si)₂SiH₂", "note": "No saddle was found. Its own record lists a doubt.", "r²SCAN+rVV10": 4.89, "HSE06-D3(BJ)": 4.98, "rev-vdW-DF2": 4.41, "RPBE": 3.87, "ωB97M-V on a cluster": 4.8}, {"member": "Si(110), with one H on each top Si atom; site 1; (*Si)(*SiH)SiH₂", "note": "No saddle was found. Earlier steps pressed their atoms into a tight place, and the value includes the relief of any strain there.", "r²SCAN+rVV10": 3.4, "HSE06-D3(BJ)": 3.55, "rev-vdW-DF2": 3.03, "RPBE": 2.37, "ωB97M-V on a cluster": 3.24}, {"member": "Si₀.₅Ge₀.₅(100)-(2×1), with one H on each dimer atom; site 1; (*Ge)₂GeH₂", "note": "No saddle was found. Its own record lists a doubt.", "r²SCAN+rVV10": 4.02, "HSE06-D3(BJ)": 4.17, "rev-vdW-DF2": 3.45, "RPBE": 2.78, "ωB97M-V on a cluster": 4.15}, {"member": "Si₀.₅Ge₀.₅(100)-(2×1), with one H on each dimer atom; site 2; (*Ge)(*Si)SiH₂", "note": "No saddle was found. Its own record lists a doubt.", "r²SCAN+rVV10": 4.79, "HSE06-D3(BJ)": 4.92, "rev-vdW-DF2": 4.24, "RPBE": 3.68, "ωB97M-V on a cluster": 4.8}, {"member": "Si₀.₅Ge₀.₅(100)-(2×1), with one H on each dimer atom; site 3; (*Si)₂GeH₂", "note": "No saddle was found. Its own record lists a doubt.", "r²SCAN+rVV10": 4.4, "HSE06-D3(BJ)": 4.53, "rev-vdW-DF2": 3.85, "RPBE": 3.25, "ωB97M-V on a cluster": 4.46}, {"member": "Si₀.₅Ge₀.₅(100)-(2×1), with one H on each dimer atom; site 4; (*Ge)₂SiH₂", "note": "No saddle was found. Its own record lists a doubt.", "r²SCAN+rVV10": 4.42, "HSE06-D3(BJ)": 4.54, "rev-vdW-DF2": 3.82, "RPBE": 3.22, "ωB97M-V on a cluster": 4.44}, {"member": "Si₀.₅Ge₀.₅(100)-(2×1), with one H on each dimer atom; site 5; (*Ge)(*Si)GeH₂", "note": "No saddle was found. Its own record lists a doubt.", "r²SCAN+rVV10": 4.16, "HSE06-D3(BJ)": 4.29, "rev-vdW-DF2": 3.58, "RPBE": 2.94, "ωB97M-V on a cluster": 4.24}, {"member": "Si₀.₅Ge₀.₅(100)-(2×1), with one H on each dimer atom; site 6; (*Si)₂SiH₂", "note": "No saddle was found. Its own record lists a doubt.", "r²SCAN+rVV10": 4.93, "HSE06-D3(BJ)": 5.02, "rev-vdW-DF2": 4.37, "RPBE": 3.82, "ωB97M-V on a cluster": 4.85}, {"member": "diamond(111), with one H on each top C atom; site 1; (*C)₂CH₂", "note": "Its own record lists a doubt. Earlier steps pressed their atoms into a tight place, and the value includes the relief of any strain there.", "r²SCAN+rVV10": 3.94, "HSE06-D3(BJ)": 4.46, "rev-vdW-DF2": 4.1, "RPBE": 3.71}], "agreement": {"margin": 0.03, "all methods but RPBE and ωB97M-V on a cluster": {"on_each_member's_sign": {"agree": 12, "disagree": 0}, "on_each_pair's_order": {"agree": 57, "disagree": 7, "too_close_to_tell": 2}}, "all methods": {"on_each_member's_sign": {"agree": 12, "disagree": 0}, "on_each_pair's_order": {"agree": 55, "disagree": 7, "too_close_to_tell": 4}}, "HSE06-D3(BJ) against r²SCAN+rVV10": {"on_each_member's_sign": {"agree": 12, "disagree": 0}, "on_each_pair's_order": {"agree": 61, "disagree": 3, "too_close_to_tell": 2}, "mean_difference": 0.167, "mean_absolute_difference_as_percent_of_the_mean_size": 4.1, "mean_absolute_difference_in_changes_between_members_as_percent_of_their_mean_size": 11.9}, "rev-vdW-DF2 against r²SCAN+rVV10": {"on_each_member's_sign": {"agree": 12, "disagree": 0}, "on_each_pair's_order": {"agree": 57, "disagree": 7, "too_close_to_tell": 2}, "mean_difference": -0.496, "mean_absolute_difference_as_percent_of_the_mean_size": 12.8, "mean_absolute_difference_in_changes_between_members_as_percent_of_their_mean_size": 26.1}, "RPBE against r²SCAN+rVV10": {"on_each_member's_sign": {"agree": 12, "disagree": 0}, "on_each_pair's_order": {"agree": 56, "disagree": 7, "too_close_to_tell": 3}, "mean_difference": -1.09, "mean_absolute_difference_as_percent_of_the_mean_size": 26.6, "mean_absolute_difference_in_changes_between_members_as_percent_of_their_mean_size": 33.7}, "ωB97M-V on a cluster against r²SCAN+rVV10": {"on_each_member's_sign": {"agree": 10, "disagree": 0}, "on_each_pair's_order": {"agree": 42, "disagree": 0, "too_close_to_tell": 3}, "mean_difference": 0.008, "mean_absolute_difference_as_percent_of_the_mean_size": 2.0, "mean_absolute_difference_in_changes_between_members_as_percent_of_their_mean_size": 15.4}}}, {"quantity": "the reaction energy, in eV", "methods_and_checks": [{"for": ["4H-SiC(0001), with one H on each top Si atom; site 1; (*C)₂SiH₂", "Ge(111), with one H on each top Ge atom; site 1; (*Ge)₂GeH₂", "diamond(111), with one H on each top C atom; site 1; (*C)₂CH₂"], "about": "Plane-wave PAW DFT on slabs in VASP 6.6.1, with no zero-point terms. A learned potential proposed the structures, r²SCAN+rVV10 converged them, and any other method is a single point on those. Against seven measured activation energies of eliminations from silanes, halodisilanes and germanes in the gas, r²SCAN+rVV10 with zero-point terms was off by 0.18 eV on average (8%), and missed our mark on the changes between like reactions (0.28 eV off, or about 100% of their mean size). On those molecules ωB97M-V (7%) and CCSD(T) (5%) met our marks. Taking SiF₂, SiCl₂, GeCl₂ or GeBr₂ out of a whole dimer on a perfect (100) terrace needed about twice the energy that their measured desorption temperatures imply (2.1 eV or 93% more, for an assumed prefactor of 10¹⁴ per second), which missed our mark, so a real face probably loses them by another route. These checks, and any counts of repeated searches, are from calculations in our DFT code, another code. The quickest 26 of 28 steps that were searched afresh in both codes had the same sort of outcome, though in one a search found only a part of the path. Their r²SCAN+rVV10 barriers and other energies differed by a mean 0.018 eV (under 2%), and by at most 0.05 eV but for two reaction energies (0.13 and 0.28 eV), whose searches probably found different products. The other 2 weren't compared. RPBE has no dispersion term, so can put a state that dispersion binds, as it does a large adsorbed molecule, far too high. The methods' agreement is therefore also counted without it."}, {"for": ["Ge(100)-(2×1), with one H on each dimer atom; site 1; (*Ge)₂GeH₂", "Ge(110), with one H on each top Ge atom; site 1; (*Ge)(*GeH)GeH₂", "Si(100)-(2×1), with one H on each dimer atom; site 1; (*Si)₂SiH₂", "Si(110), with one H on each top Si atom; site 1; (*Si)(*SiH)SiH₂", "Si₀.₅Ge₀.₅(100)-(2×1), with one H on each dimer atom; site 1; (*Ge)₂GeH₂", "Si₀.₅Ge₀.₅(100)-(2×1), with one H on each dimer atom; site 2; (*Ge)(*Si)SiH₂", "Si₀.₅Ge₀.₅(100)-(2×1), with one H on each dimer atom; site 3; (*Si)₂GeH₂", "Si₀.₅Ge₀.₅(100)-(2×1), with one H on each dimer atom; site 4; (*Ge)₂SiH₂", "Si₀.₅Ge₀.₅(100)-(2×1), with one H on each dimer atom; site 5; (*Ge)(*Si)GeH₂", "Si₀.₅Ge₀.₅(100)-(2×1), with one H on each dimer atom; site 6; (*Si)₂SiH₂"], "about": "Plane-wave PAW DFT on slabs in VASP 6.6.1, with no zero-point terms. A learned potential proposed the structures, r²SCAN+rVV10 converged them, and any other method is a single point on those. Against seven measured activation energies of eliminations from silanes, halodisilanes and germanes in the gas, r²SCAN+rVV10 with zero-point terms was off by 0.18 eV on average (8%), and missed our mark on the changes between like reactions (0.28 eV off, or about 100% of their mean size). On those molecules ωB97M-V (7%) and CCSD(T) (5%) met our marks. Taking SiF₂, SiCl₂, GeCl₂ or GeBr₂ out of a whole dimer on a perfect (100) terrace needed about twice the energy that their measured desorption temperatures imply (2.1 eV or 93% more, for an assumed prefactor of 10¹⁴ per second), which missed our mark, so a real face probably loses them by another route. These checks, and any counts of repeated searches, are from calculations in our DFT code, another code. The quickest 26 of 28 steps that were searched afresh in both codes had the same sort of outcome, though in one a search found only a part of the path. Their r²SCAN+rVV10 barriers and other energies differed by a mean 0.018 eV (under 2%), and by at most 0.05 eV but for two reaction energies (0.13 and 0.28 eV), whose searches probably found different products. The other 2 weren't compared. RPBE has no dispersion term, so can put a state that dispersion binds, as it does a large adsorbed molecule, far too high. The methods' agreement is therefore also counted without it. A value “on a cluster” is a hybrid's on the slab, corrected to the named method on a cluster that is cut from it, and so isn't independent of that hybrid's."}], "members": [{"member": "4H-SiC(0001), with one H on each top Si atom; site 1; (*C)₂SiH₂", "note": "Its own record lists a doubt. Earlier steps pressed their atoms into a tight place, and the value includes the relief of any strain there.", "r²SCAN+rVV10": 5.23, "HSE06-D3(BJ)": 5.71, "rev-vdW-DF2": 5.04, "RPBE": 4.15}, {"member": "Ge(100)-(2×1), with one H on each dimer atom; site 1; (*Ge)₂GeH₂", "note": "Its own record lists a doubt.", "r²SCAN+rVV10": 3.99, "HSE06-D3(BJ)": 4.15, "rev-vdW-DF2": 3.32, "RPBE": 2.68, "ωB97M-V on a cluster": 4.14}, {"member": "Ge(110), with one H on each top Ge atom; site 1; (*Ge)(*GeH)GeH₂", "note": "Its own record lists a doubt. Earlier steps pressed their atoms into a tight place, and the value includes the relief of any strain there.", "r²SCAN+rVV10": 2.78, "HSE06-D3(BJ)": 2.93, "rev-vdW-DF2": 2.27, "RPBE": 1.53, "ωB97M-V on a cluster": 2.74}, {"member": "Ge(111), with one H on each top Ge atom; site 1; (*Ge)₂GeH₂", "note": "Its own record lists a doubt. The last earlier step costs about 1 eV or more in r²SCAN+rVV10, and the values here include the relief of any strain that it left.", "r²SCAN+rVV10": 3.45, "HSE06-D3(BJ)": 3.63, "rev-vdW-DF2": 2.78, "RPBE": 2.13}, {"member": "Si(100)-(2×1), with one H on each dimer atom; site 1; (*Si)₂SiH₂", "note": "Its own record lists a doubt.", "r²SCAN+rVV10": 4.89, "HSE06-D3(BJ)": 4.98, "rev-vdW-DF2": 4.41, "RPBE": 3.87, "ωB97M-V on a cluster": 4.8}, {"member": "Si(110), with one H on each top Si atom; site 1; (*Si)(*SiH)SiH₂", "note": "Earlier steps pressed their atoms into a tight place, and the value includes the relief of any strain there.", "r²SCAN+rVV10": 3.4, "HSE06-D3(BJ)": 3.55, "rev-vdW-DF2": 3.03, "RPBE": 2.37, "ωB97M-V on a cluster": 3.24}, {"member": "Si₀.₅Ge₀.₅(100)-(2×1), with one H on each dimer atom; site 1; (*Ge)₂GeH₂", "note": "Its own record lists a doubt.", "r²SCAN+rVV10": 4.02, "HSE06-D3(BJ)": 4.17, "rev-vdW-DF2": 3.45, "RPBE": 2.78, "ωB97M-V on a cluster": 4.15}, {"member": "Si₀.₅Ge₀.₅(100)-(2×1), with one H on each dimer atom; site 2; (*Ge)(*Si)SiH₂", "note": "Its own record lists a doubt.", "r²SCAN+rVV10": 4.79, "HSE06-D3(BJ)": 4.92, "rev-vdW-DF2": 4.24, "RPBE": 3.68, "ωB97M-V on a cluster": 4.8}, {"member": "Si₀.₅Ge₀.₅(100)-(2×1), with one H on each dimer atom; site 3; (*Si)₂GeH₂", "note": "Its own record lists a doubt.", "r²SCAN+rVV10": 4.4, "HSE06-D3(BJ)": 4.53, "rev-vdW-DF2": 3.85, "RPBE": 3.25, "ωB97M-V on a cluster": 4.46}, {"member": "Si₀.₅Ge₀.₅(100)-(2×1), with one H on each dimer atom; site 4; (*Ge)₂SiH₂", "note": "Its own record lists a doubt.", "r²SCAN+rVV10": 4.42, "HSE06-D3(BJ)": 4.54, "rev-vdW-DF2": 3.82, "RPBE": 3.22, "ωB97M-V on a cluster": 4.44}, {"member": "Si₀.₅Ge₀.₅(100)-(2×1), with one H on each dimer atom; site 5; (*Ge)(*Si)GeH₂", "note": "Its own record lists a doubt.", "r²SCAN+rVV10": 4.16, "HSE06-D3(BJ)": 4.29, "rev-vdW-DF2": 3.58, "RPBE": 2.94, "ωB97M-V on a cluster": 4.24}, {"member": "Si₀.₅Ge₀.₅(100)-(2×1), with one H on each dimer atom; site 6; (*Si)₂SiH₂", "note": "Its own record lists a doubt.", "r²SCAN+rVV10": 4.93, "HSE06-D3(BJ)": 5.02, "rev-vdW-DF2": 4.37, "RPBE": 3.82, "ωB97M-V on a cluster": 4.85}, {"member": "diamond(111), with one H on each top C atom; site 1; (*C)₂CH₂", "note": "Its own record lists a doubt. Earlier steps pressed their atoms into a tight place, and the value includes the relief of any strain there.", "r²SCAN+rVV10": 3.7, "HSE06-D3(BJ)": 4.2, "rev-vdW-DF2": 4.1, "RPBE": 3.14}], "agreement": {"margin": 0.03, "all methods but RPBE and ωB97M-V on a cluster": {"on_each_member's_sign": {"agree": 13, "disagree": 0}, "on_each_pair's_order": {"agree": 69, "disagree": 7, "too_close_to_tell": 2}}, "all methods": {"on_each_member's_sign": {"agree": 13, "disagree": 0}, "on_each_pair's_order": {"agree": 68, "disagree": 7, "too_close_to_tell": 3}}, "HSE06-D3(BJ) against r²SCAN+rVV10": {"on_each_member's_sign": {"agree": 13, "disagree": 0}, "on_each_pair's_order": {"agree": 74, "disagree": 1, "too_close_to_tell": 3}, "mean_difference": 0.189, "mean_absolute_difference_as_percent_of_the_mean_size": 4.5, "mean_absolute_difference_in_changes_between_members_as_percent_of_their_mean_size": 14.7}, "rev-vdW-DF2 against r²SCAN+rVV10": {"on_each_member's_sign": {"agree": 13, "disagree": 0}, "on_each_pair's_order": {"agree": 69, "disagree": 7, "too_close_to_tell": 2}, "mean_difference": -0.454, "mean_absolute_difference_as_percent_of_the_mean_size": 12.4, "mean_absolute_difference_in_changes_between_members_as_percent_of_their_mean_size": 31.2}, "RPBE against r²SCAN+rVV10": {"on_each_member's_sign": {"agree": 13, "disagree": 0}, "on_each_pair's_order": {"agree": 71, "disagree": 5, "too_close_to_tell": 2}, "mean_difference": -1.12, "mean_absolute_difference_as_percent_of_the_mean_size": 27.0, "mean_absolute_difference_in_changes_between_members_as_percent_of_their_mean_size": 23.5}, "ωB97M-V on a cluster against r²SCAN+rVV10": {"on_each_member's_sign": {"agree": 10, "disagree": 0}, "on_each_pair's_order": {"agree": 42, "disagree": 0, "too_close_to_tell": 3}, "mean_difference": 0.008, "mean_absolute_difference_as_percent_of_the_mean_size": 2.0, "mean_absolute_difference_in_changes_between_members_as_percent_of_their_mean_size": 15.4}}}]}